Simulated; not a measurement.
{"formula": "YRh2Au", "space_group": "P4/mmm", "property": "Bader charges", "method": {"name": "r²SCAN, with Bader's analysis of the density", "program": "our DFT code", "known_error": "In our tests on over 100 crystals, our DFT code's and VASP's mean charges of an element differed by 0.01 e in the median, and by about 0.3 e at most, in perchlorates, where our DFT code's match a calculation with all the electrons."}, "notes": ["A Bader charge is not an oxidation state: in a salt it's usually smaller, and in an alloy it also counts how the atoms share the space.", "Our own script averages the atoms' charges, and gives any maximum of the density on a bond between two like atoms of a non-metal or metalloid to those atoms.", "Electrons between the atoms, as in an electride, count as an atom's unless the density has a maximum there.", "The values leave out spin–orbit coupling.", "The remaining notes are on the crystal's structure and ground state.", "The magnetic orders were compared without spin–orbit coupling, which is strong on Rh, and can change which is lowest."], "caution": "The crystal's structure or ground state is in some doubt; see the notes after the results.", "values": {"mean_charges_e": {"Y": 1.71, "Rh": -0.49, "Au": -0.73}, "mean_basin_volumes_Å3": {"Y": 12.7, "Rh": 17.9, "Au": 19.9}}, "structure": {"cell": {"a": 4.17, "c": 3.938}, "sites": [["Y", "1a", 0, 0, 0], ["Rh", "2e", 0, 0.5, 0.5], ["Au", "1c", 0.5, 0.5, 0]], "relaxed_in": "r²SCAN", "starting_structure": "a calculated one from the Alexandria database"}, "ground_state": {"method": "r²SCAN", "program": "our DFT code", "energy_above_hull_meV_per_atom": 52, "magnetic_order": "ferromagnetic"}, "notes_on_the_results": {"notes": ["The remaining notes are on the crystal's structure and ground state.", "DFT often gives a metal weak moments that the real one lacks, so this one's may not be real."]}, "run_times": {"this_property": ["Our DFT code, r²SCAN single point with Bader charges (4 atoms, 2,904 k-points, spin-polarised): 66 s on 4 vCPUs (AMD EPYC)."]}}